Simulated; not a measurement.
{"material": "amorphous Al₃₈La₃₂Hf₃₀ oxide", "family": "amorphous high-κ oxides", "design": {"base": "La", "second": "Hf", "second_percent": 30, "third": "Al", "third_percent": 38, "fourth": null, "fourth_percent": 0, "nitrogen": 0}, "nominal_atomic_percent": {"Al": 14.34, "Hf": 11.32, "La": 12.08, "O": 62.26}, "method": "One cell of this glass, which learned potentials quenched from the melt and DFT then relaxed. One cell's values scatter about the glass's. Springs kept the hot anions from pairing. So fast a quench leaves more disorder than a real glass has, and the composition may really crystallise or unmix. VASP then calculated the cells in r²SCAN+rVV10 at one k-point, without spin. A cell counts as relaxed if no force is over 0.15 eV/Å. A learned potential proposes how the ions follow a strain or a field, and directions in which it slides are pinned. That can leave one cell's modulus a fifth too high. The moduli are Voigt's averages, an upper bound. Neighbours are counted within 1.32 times the cation's usual distance to its three nearest anions, and their means are over the cations. The mean bond length averages each kind of bond's median. The formation energy is from the elements' crystals and molecules, whose runs had their own cutoff and k-meshes, with no correction. The electrons' responses are plain r²SCAN's. The spectrum is of independent electrons on a finer mesh, with the empty bands raised by HSE06's shift. Tauc's line is fitted where α is 30,000 to 200,000 per cm, and no gap is given where it ends well below the cells' lowest transitions. The index is at 633 nm, from ε∞ in a finite field, with that spectrum's dispersion.", "check_against_measurements": {"summary": "Against measurements on dense films and bulk glasses of oxides and oxynitrides, this method's mean error, and its root-mean-square error in a change, were: density 1% low and 5% (45 cases); Young's modulus 18% low and 21% (29 cases); index 1% high and 3% (34 cases); dielectric constant κ 3% low and 37% (76 cases); Tauc gap 13% low and 23% (31 cases, and 1 with no value). Over amorphous materials of all sorts, they were 1% high and 2% for 50 bond lengths, and 1% high and 13% for 53 coordination numbers. No formation energy or thermal conductivity was compared.", "properties": {"density": {"bar": "met", "least_change_taken_as_resolved": "12%"}, "Young's modulus": {"bar": "missed, with an error in a change of 21% (23% among films), against a bar of 11% and 64% for predicting no change", "least_change_taken_as_resolved": "26%"}, "refractive index": {"bar": "missed, with an error in a change of 4.1% among films, against a bar of 3.5% and 19% for predicting no change", "least_change_taken_as_resolved": "7%"}, "dielectric constant κ": {"bar": "missed, with an error in a change of 37% (45% among films), against a bar of 15% and 90% for predicting no change", "least_change_taken_as_resolved": "57%"}, "Tauc gap": {"bar": "missed, with an error in a change of 23%, against a bar of 9% and 39% for predicting no change", "least_change_taken_as_resolved": "26%"}, "mean bond length": {"bar": "missed, with an error in a change of 2.7% among films, against a bar of 2% and 22% for predicting no change", "least_change_taken_as_resolved": "4%"}, "mean coordination number": {"bar": "missed, with an error in a change of 13% (15% among films), against a bar of 10% and 69% for predicting no change", "least_change_taken_as_resolved": "17%"}}}, "known_limit": "In the comparison with measurements, five of nine films with much La or Zr had a calculated κ of 1.6 to 1.8 times the measured one, though two of LaLuO₃ had a third too little. So a rise in κ that comes from adding either may not be real.", "atoms_in_the_cell": {"Al": 14, "Hf": 11, "La": 12, "O": 61}, "density_g_per_cm3": 6.44, "youngs_modulus_gpa": 108.907, "mean_coordination": 5.973, "mean_bond_length_angstrom": 2.187, "formation_energy_ev_per_atom": -3.582, "static_dielectric_constant": 17.96, "refractive_index": 1.953, "tauc_gap_ev": 5.583, "bulk_modulus_gpa": 100.723, "shear_modulus_gpa": 41.259, "electronic_dielectric_constant": 3.72, "hse06_gap_between_levels_at_gamma_ev": 5.307, "failures": [], "structure_from_the_learned_potential": {"cubic_cell_side_angstrom": 10.892, "positions_angstrom": {"Al": [[4.575, 4.544, 1.771], [9.396, 6.114, 10.755], [6.974, 1.932, 0.976], [4.969, 0.567, 6.523], [9.68, 3.318, 5.251], [7.712, 4.491, 1.996], [8.671, 5.883, 4.999], [8.897, 1.74, 3.194], [7.763, 2.415, 8.86], [7.907, 1.739, 6.076], [8.919, 8.039, 8.388], [2.604, 0.574, 8.382], [6.908, 0.012, 4.047], [0.875, 3.394, 2.857]], "Hf": [[9.418, 9.416, 4.851], [5.501, 10.065, 1.014], [3.925, 7.348, 1.924], [3.58, 9.664, 3.983], [3.22, 5.551, 8.09], [9.456, 9.985, 0.757], [1.737, 4.749, 0.529], [6.961, 10.03, 8.694], [5.882, 4.415, 6.482], [9.901, 2.225, 0.237], [2.921, 4.989, 4.897]], "La": [[0.063, 4.521, 8.121], [1.438, 1.313, 5.31], [1.304, 8.09, 6.306], [6.089, 6.448, 9.924], [10.352, 0.261, 8.109], [0.389, 7.388, 2.57], [4.336, 2.582, 9.969], [5.622, 7.943, 6.009], [4.569, 1.973, 3.417], [1.696, 0.31, 1.133], [2.283, 8.428, 9.934], [7.544, 7.749, 2.54]], "O": [[2.574, 0.45, 3.207], [1.363, 1.566, 7.633], [8.886, 9.444, 9.54], [4.733, 3.582, 5.154], [6.099, 3.718, 2.002], [2.101, 4.434, 6.724], [3.615, 9.301, 0.998], [7.132, 8.04, 8.208], [0.534, 9.244, 0.663], [9.424, 7.54, 0.878], [10.522, 2.637, 3.847], [5.541, 10.095, 9.941], [1.815, 9.874, 8.145], [9.645, 8.881, 7.021], [7.865, 0.823, 7.899], [4.101, 7.193, 8.902], [2.393, 8.385, 3.026], [9.848, 4.901, 5.885], [2.231, 3.23, 3.986], [8.656, 0.48, 4.681], [6.295, 1.084, 5.439], [2.134, 6.716, 0.796], [3.433, 8.782, 5.751], [4.958, 8.039, 3.557], [5.084, 4.585, 8.363], [7.48, 9.7, 1.324], [5.743, 10.007, 7.113], [4.195, 1.288, 7.905], [5.291, 1.225, 0.958], [7.219, 1.227, 2.722], [10.737, 4.926, 10.628], [9.785, 2.096, 6.489], [1.475, 6.692, 8.269], [2.404, 4.301, 9.526], [7.107, 5.901, 5.872], [8.103, 2.936, 4.639], [3.321, 3.428, 1.273], [8.205, 5.491, 3.322], [8.197, 0.974, 10.872], [7.218, 3.092, 7.257], [9.517, 7.384, 4.695], [2.82, 0.785, 10.099], [0.393, 10.102, 5.275], [7.857, 5.466, 0.527], [5.726, 7.853, 0.991], [3.942, 5.529, 3.074], [4.524, 5.684, 0.496], [4.263, 5.919, 6.259], [5.292, 10.564, 3.223], [7.311, 9.217, 4.587], [6.674, 2.837, 10.182], [9.629, 9.239, 2.864], [0.799, 2.744, 1.186], [1.601, 6.406, 4.759], [9.441, 2.868, 9.226], [8.613, 3.017, 1.697], [9.934, 0.799, 1.936], [3.695, 0.517, 5.349], [9.285, 6.46, 9.009], [10.726, 0.577, 10.368], [0.79, 5.037, 2.37]]}}, "structure_relaxed_by_dft": {"cubic_cell_side_angstrom": 10.872, "positions_angstrom": {"Al": [[4.56, 4.557, 1.781], [9.373, 5.988, 10.745], [6.994, 1.908, 0.97], [4.948, 0.572, 6.526], [9.658, 3.327, 5.223], [7.673, 4.471, 2.025], [8.668, 5.897, 5.0], [8.892, 1.738, 3.189], [7.745, 2.39, 8.831], [7.888, 1.735, 6.057], [8.911, 7.996, 8.386], [2.574, 0.633, 8.392], [6.888, 0.002, 4.042], [0.89, 3.376, 2.865]], "Hf": [[9.4, 9.41, 4.833], [5.49, 10.055, 0.998], [3.903, 7.353, 1.909], [3.552, 9.658, 3.988], [3.217, 5.54, 8.083], [9.435, 10.044, 0.746], [1.737, 4.704, 0.536], [6.963, 10.008, 8.668], [5.88, 4.419, 6.47], [9.92, 2.299, 0.233], [2.93, 4.989, 4.885]], "La": [[0.105, 4.373, 8.074], [1.434, 1.33, 5.323], [1.273, 8.068, 6.303], [6.082, 6.409, 9.899], [10.329, 0.278, 8.12], [0.381, 7.369, 2.56], [4.348, 2.584, 9.978], [5.6, 7.926, 6.003], [4.558, 1.978, 3.404], [1.689, 0.283, 1.142], [2.242, 8.398, 9.892], [7.572, 7.727, 2.498]], "O": [[2.58, 0.497, 3.203], [1.334, 1.653, 7.664], [8.893, 9.426, 9.51], [4.736, 3.584, 5.141], [6.065, 3.718, 2.048], [2.104, 4.417, 6.705], [3.609, 9.276, 0.914], [7.116, 8.007, 8.22], [0.496, 9.233, 0.612], [9.468, 7.377, 0.924], [10.509, 2.626, 3.839], [5.568, 10.25, 9.915], [1.771, 9.919, 8.133], [9.618, 8.848, 6.997], [7.847, 0.809, 7.851], [4.095, 7.185, 8.888], [2.368, 8.442, 2.959], [9.84, 4.902, 5.875], [2.238, 3.234, 3.996], [8.636, 0.481, 4.699], [6.271, 1.079, 5.425], [2.098, 6.682, 0.778], [3.406, 8.757, 5.751], [4.909, 8.034, 3.553], [5.084, 4.573, 8.363], [7.468, 9.66, 1.233], [5.726, 9.987, 7.103], [4.169, 1.314, 7.893], [5.294, 1.246, 0.991], [7.235, 1.18, 2.704], [10.651, 4.71, 10.635], [9.784, 2.119, 6.471], [1.469, 6.669, 8.26], [2.39, 4.279, 9.508], [7.108, 5.906, 5.875], [8.088, 2.924, 4.61], [3.31, 3.434, 1.288], [8.187, 5.483, 3.333], [8.227, 0.979, 10.851], [7.209, 3.087, 7.24], [9.529, 7.381, 4.655], [2.807, 0.839, 10.102], [0.411, 10.088, 5.231], [7.797, 5.423, 0.536], [5.707, 7.849, 0.981], [3.918, 5.539, 3.076], [4.493, 5.679, 0.495], [4.268, 5.905, 6.258], [5.28, 10.533, 3.213], [7.293, 9.185, 4.567], [6.69, 2.821, 10.173], [9.573, 9.245, 2.829], [0.837, 2.711, 1.213], [1.625, 6.422, 4.745], [9.429, 2.801, 9.166], [8.584, 3.008, 1.696], [9.938, 0.829, 1.937], [3.669, 0.505, 5.361], [9.267, 6.412, 9.022], [10.724, 0.627, 10.357], [0.777, 5.015, 2.367]]}}, "run_times": ["melt and quench on the learned potential PET-MAD-S 1.6 (with VASP's single points, to correct its pressure), 6 runs (98 to 101 atoms): 3,887 to 5,449 s each on 4 vCPUs (Intel Xeon).", "r²SCAN+rVV10 relaxation in VASP, 6 runs (98 to 101 atoms): 343 to 942 s each on 16 vCPUs (AMD EPYC, Intel Xeon).", "r²SCAN response to a field in VASP, 4 runs (98 atoms): 1,644 to 2,717 s each on 16 vCPUs (AMD EPYC).", "r²SCAN+rVV10 force constants in VASP, 4 runs (98 atoms): 636 to 1,732 s each on 16 vCPUs (AMD EPYC).", "r²SCAN+rVV10 elastic constants in VASP, 6 runs (98 to 101 atoms): 1,160 to 1,899 s each on 16 vCPUs (AMD EPYC, Intel Xeon).", "HSE06 levels in VASP, 4 runs (98 atoms): 293 to 331 s each on 16 vCPUs (AMD EPYC).", "r²SCAN optical spectrum in VASP, 4 runs (98 atoms): 720 to 1,255 s each on 16 vCPUs (AMD EPYC)."]}